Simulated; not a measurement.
{"formula": "Bi2Se3", "space_group": "P2_1/m", "property": "phonon spectrum", "method": {"name": "harmonic phonons by finite displacements in r²SCAN+rVV10", "program": "The DFT code for the forces and phonopy 4.13 for the interpolation, with our own scripts for the force constants and sums", "known_error": "In our tests of r²SCAN on insulators without moments, the highest optical frequency at Γ, without any longitudinal shift, was typically 1.3% from the measured one (91 crystals) and the entropy at 298 K 1.2% (62), with nine in ten within about 6 and 4%, but one soft polar mode was 30% too low."}, "notes": ["The force constants are from frozen waves at 8 distinct wavevectors, on a superlattice that is at least 8 Å across.", "The LO–TO splitting is from Born charges and ε∞ found by perturbation theory with r²SCAN.", "The optical frequencies at Γ are without the shift of the longitudinal modes.", "On a superlattice under 10 Å across the displacements may be off by 5% or more, since it has few of the long waves on which they rest.", "The sums over the modes are given whether or not the crystal survives to each temperature, and leave out anharmonicity and thermal expansion.", "An instability between the calculated wavevectors could be missed, as could a weak one to a uniform strain.", "The Debye temperature is that of a Debye spectrum with the same mean frequency, and can lie far from the usual one, which rests on the sound waves.", "The dispersion's lines are in the reciprocal axes of the conventional cell, and run from Γ up to the wave that doubles the primitive cell. A point with * is interpolated, which is least sure for the lowest branches, and can make a real mode imaginary. At ζ = 0 the longitudinal modes have their shift for that direction. On a superlattice under 10 Å across, a low mode with * can be off by half or more, as one was in our test of HfVGe.", "Wavevectors q are in the reciprocal axes of the conventional cell.", "The vibrations are calculated without spin–orbit coupling, which can shift them with such heavy atoms.", "The remaining notes are on the crystal's structure and ground state.", "The ground state's two gaps alone don't show whether spin–orbit coupling has inverted the bands.", "Without spin–orbit coupling, the gap in r²SCAN+rVV10 of a compound of Pb, Bi or Po can be far wider than the real one, as it is in PbTe and Bi₂Te₃.", "With spin–orbit coupling a gap in r²SCAN+rVV10 is usually too narrow, unless the bands are inverted, so it needn't be nearer the real one than the gap without."], "structure": {"cell": {"a": 7.186, "b": 4.129, "c": 10.518, "beta": 99.43}, "sites": [["Bi", "2e", 0.1417, 0.25, 0.1412], ["Bi", "2e", 0.2668, 0.25, 0.5168], ["Se", "2e", 0.5306, 0.25, 0.3313], ["Se", "2e", 0.7614, 0.25, 0.0248], ["Se", "2e", 0.9483, 0.25, 0.6626]], "relaxed_in": "r²SCAN+rVV10", "starting_structure": "a calculated one from the Open Quantum Materials Database"}, "values": {"has_imaginary_modes": false, "highest_frequency_cm-1": 187, "optical_frequencies_at_gamma_cm-1": [32, 33, 39, 44, 50, 54, 60, 74, 77, 80, 85, 85, 100, 113, 115, 119, 124, 125, 136, 137, 139, 149, 154, 170, 173, 174, 181], "highest_longitudinal_frequency_at_gamma_cm-1": 187, "frequencies_at_zone_boundary_cm-1": {"q = (1/2, 0, 1/2)": [16, 16, 24, 34, 38, 42, 49, 52, 60, 65, 65, 71, 85, 92, 92, 98, 114, 122, 123, 124, 134, 134, 137, 137, 150, 157, 165, 171, 177, 180], "q = (0, 0, 1/2)": [16, 20, 23, 28, 36, 44, 49, 50, 53, 54, 74, 82, 84, 87, 94, 97, 118, 122, 124, 125, 136, 137, 141, 146, 149, 165, 168, 172, 176, 187], "q = (1/2, 0, 0)": [20, 24, 28, 34, 37, 43, 47, 50, 59, 64, 75, 80, 80, 85, 95, 110, 120, 121, 122, 131, 134, 134, 138, 142, 151, 152, 166, 168, 179, 180], "q = (1/2, 1/2, 1/2)": [35, 35, 42, 42, 50, 50, 54, 54, 76, 76, 78, 78, 82, 82, 91, 91, 107, 107, 126, 126, 131, 131, 139, 139, 152, 152, 156, 156, 167, 167], "q = (1/2, 1/2, 0)": [35, 35, 44, 44, 49, 49, 58, 58, 70, 70, 81, 81, 89, 89, 92, 92, 112, 112, 126, 126, 130, 130, 139, 139, 149, 149, 153, 153, 168, 168], "q = (0, 1/2, 0)": [36, 36, 44, 44, 52, 52, 60, 60, 74, 74, 79, 79, 84, 84, 93, 93, 114, 114, 121, 121, 132, 132, 141, 141, 144, 144, 157, 157, 165, 165], "q = (0, 1/2, 1/2)": [37, 37, 42, 42, 52, 52, 62, 62, 71, 71, 85, 85, 86, 86, 97, 97, 114, 114, 118, 118, 134, 134, 139, 139, 145, 145, 153, 153, 166, 166]}, "dispersion_cm-1": {"(ζ, 0, 0)": {"ζ = 0": [0, 0, 0, 32, 33, 39, 43, 50, 54, 66, 74, 77, 80, 85, 100, 113, 115, 119, 120, 124, 125, 136, 137, 139, 154, 166, 170, 174, 178, 184], "ζ = 1/4*": [15, 16, 27, 31, 35, 43, 44, 45, 53, 72, 77, 78, 80, 85, 96, 109, 118, 119, 123, 123, 129, 135, 138, 139, 152, 165, 166, 171, 178, 183], "ζ = 1/2": [20, 24, 28, 34, 37, 43, 47, 50, 59, 64, 75, 80, 80, 85, 95, 110, 120, 121, 122, 131, 134, 134, 138, 142, 151, 152, 166, 168, 179, 180]}, "(0, ζ, 0)": {"ζ = 0": [0, 0, 0, 32, 33, 39, 43, 50, 54, 60, 74, 80, 85, 85, 100, 113, 115, 119, 124, 125, 132, 137, 139, 149, 154, 168, 170, 173, 174, 181], "ζ = 1/4*": [20, 25, 33, 43, 48, 54, 54, 66, 70, 76, 81, 85, 96, 103, 107, 109, 111, 116, 119, 122, 124, 130, 133, 137, 141, 154, 161, 166, 169, 170], "ζ = 1/2": [36, 36, 44, 44, 52, 52, 60, 60, 74, 74, 79, 79, 84, 84, 93, 93, 114, 114, 121, 121, 132, 132, 141, 141, 144, 144, 157, 157, 165, 165]}, "(0, 0, ζ)": {"ζ = 0": [0, 0, 0, 32, 33, 43, 43, 50, 54, 74, 75, 77, 80, 85, 87, 100, 113, 119, 124, 125, 136, 137, 139, 146, 154, 167, 170, 174, 174, 186], "ζ = 1/4*": [9, 12, 20, 29, 31, 45, 46, 51, 53, 65, 75, 80, 83, 86, 90, 99, 117, 119, 124, 125, 136, 137, 140, 146, 152, 166, 168, 172, 176, 187], "ζ = 1/2": [16, 20, 23, 28, 36, 44, 49, 50, 53, 54, 74, 82, 84, 87, 94, 97, 118, 122, 124, 125, 136, 137, 141, 146, 149, 165, 168, 172, 176, 187]}}, "density_of_states": {"bin_width_cm-1": 10, "percent_of_modes": [0, 1, 3, 7, 7, 6, 5, 5, 7, 6, 5, 7, 9, 10, 5, 5, 7, 4, 0]}, "mean_frequency_cm-1": 100, "mean_frequency_by_element_cm-1": {"Bi": 72, "Se": 118}, "debye_temperature_of_the_mean_frequency_K": 192, "widest_gap_cm-1": 0, "zero_point_energy_meV_per_atom": 18.6, "vibrational_free_energy_meV_per_atom": {"50 K": 17, "100 K": 8, "200 K": -23, "298 K": -66, "600 K": -242, "1000 K": -536}, "vibrational_entropy_J_per_K_mol_atoms": {"50 K": 9.6, "100 K": 21.6, "200 K": 37.2, "298 K": 46.8, "600 K": 64.0, "1000 K": 76.7}, "isochoric_heat_capacity_J_per_K_mol_atoms": {"50 K": 13.5, "100 K": 20.6, "200 K": 23.7, "298 K": 24.4, "600 K": 24.8, "1000 K": 24.9}, "isochoric_specific_heat_at_298_K_J_per_g_K": 0.186, "mean_on_site_force_constant_N_per_m": {"Bi": 86, "Se": 71}, "rms_displacement_along_one_axis_at_298_K_Å": {"Bi": 0.137, "Se": 0.126}, "rms_displacement_along_one_axis_at_0_K_Å": {"Bi": 0.039, "Se": 0.047}, "rms_displacement_by_axis_at_298_K_Å": {"Bi": {"a": 0.148, "b": 0.118, "c": 0.145}, "Se": {"a": 0.132, "b": 0.111, "c": 0.134}}}, "measured": ["Measured on Bi2Se3 (R-3m): Debye temperature 182 K (0 K).", "Measured on Bi2Se3 (R-3m): Debye temperature 180 K.", "Measured on Bi2Se3 (R-3m): Debye temperature 182 K (calorimetric, low-temperature specific heat).", "Measured on Bi2Se3 (R-3m): heat capacity 124.3 J/(mol K) (298 K).", "Measured on Bi2Se3 (R-3m): heat capacity 124.3 J/(mol K), or 24.86 J/(K·mol of atoms) (298 K).", "Measured on Bi2Se3 (rhombohedral alpha, R-3m): highest zone-centre phonon 172 cm⁻¹ (single crystal, Raman spectroscopy).", "Measured on Bi2Se3 (R-3m): highest zone-centre phonon 180 cm⁻¹ (bulk A1g(2) mode, cooled in He-flow cryostat, Raman scattering).", "Measured on Bi2Se3 (R-3m): highest zone-centre phonon 178 cm⁻¹ (at 4 K, by Raman scattering, on a single crystal).", "Measured on Bi2Se3 (R-3m): standard entropy 245.1 J/(mol K) (polycrystal, 298 K, EMF of concentration cells).", "Measured on Bi2Se3 (R-3m): standard entropy 240 J/(mol K), or 48 J/(K·mol of atoms) (298 K)."], "ground_state": {"method": "r²SCAN+rVV10", "program": "dft", "energy_above_hull_meV_per_atom": 36, "magnetic_order": "none"}, "notes_on_the_results": {"notes": ["The zone's boundary is listed only where a wave doubles the cell. The softest mode there has 68% of its kinetic energy on Bi and 32% on Se, and moves the atoms mostly along b. Bi moves furthest.", "The spectrum has no gap wider than 6 cm⁻¹.", "The remaining notes are on the crystal's structure and ground state.", "The crystal lies 36 meV per atom above another structure of this formula, a measured one (COD 9011965) in space group R-3m."]}, "run_times": {"this_property": ["r²SCAN+rVV10 single point, 83 runs: from 12 s (10 atoms, 192 k-points) to 62 s (20 atoms, 96 k-points) on 16 vCPUs (AMD EPYC), summing to 61 min.", "r²SCAN DFPT permittivity and Born charges with their ground state (10 atoms, 80 k-points, further k-points of its own for the field's response): 1.7 min on 16 vCPUs (AMD EPYC).", "phonopy, phonon spectrum and thermal properties from given force constants (10 atoms): 3 s on 4 vCPUs (AMD EPYC).", "phonopy, phonon density of states from given force constants (10 atoms): 2 s on 4 vCPUs (AMD EPYC).", "phonopy, phonon dispersion from given force constants (10 atoms): 2 s on 4 vCPUs (AMD EPYC).", "Together these used 17 vCPU-hours."]}}